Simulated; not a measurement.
{"formula": "SrNiIr2Ga4", "space_group": "R-3m", "property": "Mössbauer parameters", "of": {"nucleus": "193Ir"}, "method": {"name": "r²SCAN", "program": "dft", "known_error": "These runs use's own PAW data, which differ from the ground state's."}, "notes": ["Spin–orbit coupling is left out, which can move the gradients at and beside Ir. In our tests it moved some heavy elements' by next to nothing, and Bi's in Bi₂Se₃ by over half."], "values": {"sites": {"Ir": {"isomer_shift_mm_per_s": 0.25, "quadrupole_splitting_mm_per_s": 0.28, "Vzz_1e21_V_per_m2": 1.84, "asymmetry": 0, "Vzz_axis": "along c (towards a neighbouring Ga)"}}}, "structure": {"cell": {"a": 4.2, "c": 27.467}, "sites": [["Sr", "3a", 0, 0, 0], ["Ni", "3b", 0, 0, 0.5], ["Ir", "6c", 0, 0, 0.2272], ["Ga", "6c", 0, 0, 0.1345], ["Ga", "6c", 0, 0, 0.409]], "relaxed_in": "r²SCAN", "starting_structure": "a calculated one from the Alexandria database"}, "ground_state": {"method": "r²SCAN", "program": "dft", "energy_above_hull_meV_per_atom": 72, "magnetic_order": "none"}, "notes_on_the_results": {"notes": ["The parameters are for atoms at rest. Velocities are for the γ ray of 73 keV. The splitting has the sign of eQVzz, for the ground level's tabulated quadrupole moment Q of +751 mb (Stone, IAEA, INDC(NDS)-0833, 2021).", "At Ir, a coarser mesh of k-points changes the quadrupole splitting by 0.04 mm/s.", "By Löwdin's projections in the DFT code, Ir's d orbitals hold 8.15 electrons, and dxy + dx²−y² − (dxz + dyz)/2 − dz² is −0.04, with z along the axis of Vzz. These counts move charge from anions to cations, so they compare only between sites with like neighbours, and to about 0.03 electron. A positive imbalance makes Vzz more positive, but uneven p orbitals, which aren't counted, often outweigh it.", "The isomer shift is against Ir metal, from the density at the nucleus by a straight line that is fitted to the measured shifts of 7 sites. So few sites make the known error itself unsure, and five of them are complex ions, which we calculated in salts of our own choice."]}, "run_times": {"this_property": ["r²SCAN single point with electric field gradients (8 atoms, 3,267 k-points): 71 s on 4 vCPUs (Intel Xeon).", "r²SCAN single point with electric field gradients on a coarser k-mesh as a check (8 atoms, 1,350 k-points): 24 s on 4 vCPUs (Intel Xeon).", "r²SCAN single point (8 atoms, 722 k-points): 31 s on 4 vCPUs (Intel Xeon).", "Together these used 8.4 vCPU-minutes."]}}